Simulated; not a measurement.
{"formula": "Y6Ir2Ga", "space_group": "Immm", "property": "electric field gradients and quadrupole couplings", "method": {"name": "r²SCAN", "program": "dft", "known_error": "These runs use's own PAW data, which differ from the ground state's."}, "notes": ["The gradients are for atoms at rest. Vzz is the tensor's principal value of largest size. A coupling is the size of eQVzz/h, for the isotope's tabulated quadrupole moment Q (Stone, IAEA, INDC(NDS)-0833, 2021). A site's number counts its element's sites in the structure's order.", "Spin–orbit coupling is left out, which can move the gradients at and beside Ir. In our tests it moved some heavy elements' by next to nothing, and Bi's in Bi₂Se₃ by over half."], "caution": "Some of these results are doubtful; see the notes after them.", "values": {"sites": {"Y1": {"Vzz_1e21_V_per_m2": 6.22, "asymmetry": 0.58}, "Y2": {"Vzz_1e21_V_per_m2": -2.01, "asymmetry": 0.58}, "Y3": {"Vzz_1e21_V_per_m2": -10.4, "asymmetry": 0.03}, "Ir1": {"Vzz_1e21_V_per_m2": 36.6, "asymmetry": 0.37, "Vzz_axis": "along c", "isotope": "191Ir", "quadrupole_coupling_size_MHz": 722, "highest_NQR_line_MHz": 369}, "Ir2": {"Vzz_1e21_V_per_m2": 18.6, "asymmetry": 0.99, "isotope": "191Ir", "quadrupole_coupling_size_MHz": 367, "highest_NQR_line_MHz": 211}, "Ga1": {"Vzz_1e21_V_per_m2": -2.71, "asymmetry": 0.66, "isotope": "69Ga", "quadrupole_coupling_size_MHz": 11.2, "highest_NQR_line_MHz": 6.01}, "Ga2": {"Vzz_1e21_V_per_m2": 3.49, "asymmetry": 0.89, "isotope": "69Ga", "quadrupole_coupling_size_MHz": 14.4, "highest_NQR_line_MHz": 8.11}}}, "structure": {"cell": {"a": 9.381, "b": 9.599, "c": 10.219}, "sites": [["Y", "8l", 0, 0.303, 0.2401], ["Y", "8m", 0.1903, 0, 0.1686], ["Y", "8n", 0.2794, 0.3218, 0], ["Ir", "4g", 0, 0.1697, 0], ["Ir", "4i", 0, 0, 0.3719], ["Ga", "2b", 0, 0.5, 0.5], ["Ga", "2d", 0.5, 0, 0.5]], "relaxed_in": "r²SCAN", "starting_structure": "a guess, made by putting other elements into another crystal's structure, and relaxing or resizing it with learned potentials"}, "ground_state": {"method": "r²SCAN", "program": "dft", "energy_above_hull_meV_per_atom": 42, "magnetic_order": "none"}, "notes_on_the_results": {"notes": ["By Löwdin's projections in the DFT code, Ir1's d orbitals hold 8.14 electrons, and dxy + dx²−y² − (dxz + dyz)/2 − dz² is −0.05, with z along the axis of Vzz; Ir2's d orbitals hold 8.18 electrons, and dxy + dx²−y² − (dxz + dyz)/2 − dz² is −0.06, with z along the axis of Vzz. These counts move charge from anions to cations, so they compare only between sites with like neighbours, and to about 0.03 electron. A positive imbalance makes Vzz more positive, but uneven p orbitals, which aren't counted, often outweigh it.", "The gradient at Ir1 and Ir2 is less sure than the known error says.", "At Y1, Y2, Y3, Ga1 and Ga2, a coarser mesh of k-points may change the gradient by up to a quarter, or by 0.04 × 10²¹ V/m² where it is small.", "Where the asymmetry is near 1, Vzz's sign and axis say little."]}, "run_times": {"this_property": ["r²SCAN single point with electric field gradients (18 atoms, 500 k-points): 4.5 min on 4 vCPUs (Intel Xeon).", "r²SCAN single point with electric field gradients on a coarser k-mesh as a check (18 atoms, 192 k-points): 1.8 min on 4 vCPUs (Intel Xeon).", "r²SCAN single point (18 atoms, 192 k-points): 40 s on 16 vCPUs (Intel Xeon).", "Together these used 36 vCPU-minutes."]}}